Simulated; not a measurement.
{"formula": "CaLa2Cu2", "space_group": "P4/mbm", "property": "plasma frequency and Fermi velocity", "method": {"name": "r²SCAN", "program": "The DFT code and BoltzTraP2 26.3.1", "known_error": "In our tests on 28 metals, its plasma frequencies missed the measured ones by 13% in the median and were mostly too high, most of all in the magnets Fe and FeSn, at 1.7 and 2.6 times the measured."}, "notes": ["BoltzTraP2 interpolated the bands from 504 irreducible k-points. The sums over the Fermi surface are at 300 K, without spin–orbit coupling. The plasma frequency is Drude's, unscreened. All electrons are taken to have one mean free path λ, which isn't calculated. Correlations that make electrons heavier are left out."], "structure": {"cell": {"a": 8.308, "c": 3.943}, "sites": [["Ca", "2a", 0, 0, 0], ["La", "4h", 0.1574, 0.6574, 0.5], ["Cu", "4g", 0.3809, 0.8809, 0]], "relaxed_in": "r²SCAN", "starting_structure": "a calculated one from the Alexandria database"}, "values": {"plasma_frequency_eV": 2.94, "rms_fermi_velocity_1e5_m_per_s": 3.02, "resistivity_times_mean_free_path_1e-16_ohm_m2": 18.5, "lowest_plasma_frequency_eV": 2.82, "highest_plasma_frequency_eV": 3.16, "resistivity_times_mean_free_path_along_best_axis_1e-16_ohm_m2": 15.5, "resistivity_times_mean_free_path_along_worst_axis_1e-16_ohm_m2": 20.4}, "ground_state": {"method": "r²SCAN", "program": "dft", "energy_above_hull_meV_per_atom": 49, "magnetic_order": "none"}, "notes_on_the_results": {"notes": ["The plasma frequency is 2.82 eV in the ab plane and 3.16 along c, with a root mean square of 2.94. On their own k-mesh, these sums have 0.99 states per eV and atom at the Fermi level.", "The resistivity times λ is 20.4 × 10⁻¹⁶ Ω m² in the ab plane and 15.5 along c, with a harmonic mean of 18.5."]}, "run_times": {"this_property": ["r²SCAN single point with band energies (10 atoms, 160 k-points, bands at 42 k-points): 24 s on 4 vCPUs (AMD EPYC).", "r²SCAN single point with band energies, 6 runs (10 atoms, 160 k-points): from 14 s (bands at 96 k-points) to 26 s (bands at 504 k-points) on 16 vCPUs, summing to 2.0 min.", "BoltzTraP2, band interpolation and Boltzmann transport, 4 runs (10 atoms, 10 bands): from 3 s (96 irreducible k-points) to 5 s (504 irreducible k-points) on 4 vCPUs (AMD EPYC), summing to 17 s.", "Together these used 36 vCPU-minutes."]}}